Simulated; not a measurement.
{"formula": "SrAg2F6", "space_group": "P2_1/m", "property": "electric field gradients and quadrupole couplings", "method": {"name": "r²SCAN", "program": "dft", "known_error": "In our tests on 74 crystals, none a known magnet or with a U, 83 quadrupole couplings lay typically 10% from the measured ones, but small ones can be far off, and in four salts with nearly degenerate d orbitals Fe's Mössbauer splittings were mostly 1.6 to 3 times too large."}, "notes": ["The gradients are for atoms at rest. Vzz is the tensor's principal value of largest size. A coupling is the size of eQVzz/h, for the isotope's tabulated quadrupole moment Q (Stone, IAEA, INDC(NDS)-0833, 2021). A site's number counts its element's sites in the structure's order.", "The gradients are those of the magnetic state, whose order, uneven filling of the orbitals or slight distortion can give a site a gradient or an asymmetry that the structure's symmetry forbids. Where it makes a site's atoms differ, the largest is given. An NQR line leaves out the hyperfine field of that order, which would split it.", "The remaining notes are on the crystal's structure and ground state.", "r²SCAN can choose the wrong magnetic order, or give one to a crystal that really has none."], "caution": "The crystal's structure or ground state is in some doubt; see the notes after the results.", "values": {"sites": {"Ag": {"Vzz_1e21_V_per_m2": -16.1, "asymmetry": 0.6}, "Sr": {"Vzz_1e21_V_per_m2": 1.29, "asymmetry": 0.6, "Vzz_axis": "along b", "isotope": "87Sr", "quadrupole_coupling_size_MHz": 9.5, "highest_NQR_line_MHz": 1.54}, "F1": {"Vzz_1e21_V_per_m2": 8.28, "asymmetry": 0.63}, "F2": {"Vzz_1e21_V_per_m2": -1.56, "asymmetry": 0.1}, "F3": {"Vzz_1e21_V_per_m2": 11.0, "asymmetry": 0.55}, "F4": {"Vzz_1e21_V_per_m2": 13.8, "asymmetry": 0.12}}}, "structure": {"cell": {"a": 4.004, "b": 11.922, "c": 5.651, "beta": 98.4}, "sites": [["Ag", "4f", 0.2285, 0.0891, 0.2034], ["Sr", "2e", 0.7296, 0.25, 0.6839], ["F", "2e", 0.1778, 0.25, 0.3936], ["F", "2e", 0.2754, 0.25, 0.9208], ["F", "4f", 0.2196, 0.5781, 0.0529], ["F", "4f", 0.313, 0.5839, 0.5793]], "relaxed_in": "r²SCAN", "starting_structure": "a calculated one from the Alexandria database"}, "ground_state": {"method": "r²SCAN", "program": "dft", "energy_above_hull_meV_per_atom": 66, "magnetic_order": "antiferromagnetic"}, "notes_on_the_results": {"notes": ["The remaining notes are on the crystal's structure and ground state.", "The crystal's relaxation began in space group P-31m with 9 atoms in the primitive cell, and didn't keep that symmetry.", "Against the structure on which the magnetic orders were first compared, the lowest one's relaxation strains the crystal by up to 36.2% and shifts atoms by up to 1.29 Å.", "Without a U, the gap in r²SCAN of a compound with moments on an open d shell can be several times too narrow."]}, "run_times": {"this_property": ["r²SCAN single point with electric field gradients (36 atoms, 192 k-points, spin-polarised): 3.5 min on 16 vCPUs (AMD EPYC)."]}}